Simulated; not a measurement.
{"formula": "Ra3Ni2H12", "space_group": "P-3m1", "property": "electric field gradients and quadrupole couplings", "method": {"name": "r²SCAN", "program": "our DFT code", "known_error": "In our tests on 74 crystals, none a known magnet or with a U, 83 quadrupole couplings lay typically 10% from the measured ones, but small ones can be far off, and in four salts with nearly degenerate d orbitals Fe's Mössbauer splittings were mostly 1.6 to 3 times too large."}, "notes": ["The gradients are for atoms at rest. Vzz is the tensor's principal value of largest size. A coupling is the size of eQVzz/h, for the isotope's tabulated quadrupole moment Q (Stone, IAEA, INDC(NDS)-0833, 2021). A site's number counts its element's sites in the structure's order.", "The gradient at Ni is less sure than the known error says. In our repeats of gradients over 0.3 × 10²¹ V/m² that passed our other checks, our DFT code's and VASP's sizes differed by over a quarter at 17 of 48 sites of Ni and 12 of 44 of Ir, against 4% of all others.", "We haven't compared a gradient at Ra1 and Ra2 with measurement, so the known error doesn't cover it.", "The gradients are those of the magnetic state, whose order, uneven filling of the orbitals or slight distortion can give a site a gradient or an asymmetry that the structure's symmetry forbids. Where it makes a site's atoms differ, the largest is given. An NQR line leaves out the hyperfine field of that order, which would split it.", "Our tests had no ²H.", "The values leave out spin–orbit coupling.", "The remaining notes are on the crystal's structure and ground state.", "Nearly all the compounds of Ra from which the hull is built are copies of like elements' compounds, so a missing competing phase is likelier than usual."], "caution": "The crystal's structure or ground state is in some doubt; see the notes after the results.", "structure": {"cell": {"a": 5.498, "c": 8.779}, "sites": [["Ra", "1a", 0, 0, 0], ["Ra", "2d", "1/3", "2/3", 0.3593], ["Ni", "2d", "1/3", "2/3", 0.7682], ["H", "6i", 0.1966, 0.8034, 0.6679], ["H", "6i", 0.4641, 0.5359, 0.8725]], "relaxed_in": "r²SCAN", "starting_structure": "a guess, made by putting other elements into another crystal's structure, with its cell estimated from like compounds, by learned potentials and a fit to DFT's volumes"}, "values": {"sites": {"Ra1": {"Vzz_1e21_V_per_m2": 16.9, "asymmetry": 0.0}, "Ra2": {"Vzz_1e21_V_per_m2": 12.8, "asymmetry": 0.0}, "Ni": {"Vzz_1e21_V_per_m2": -0.19, "asymmetry": 0.0, "isotope": "61Ni", "quadrupole_coupling_size_MHz": 0.743, "highest_NQR_line_MHz": 0.372}, "H1": {"Vzz_1e21_V_per_m2": 0.72, "asymmetry": 0.31, "Vzz_axis": "towards a neighbouring Ni", "isotope": "2H", "quadrupole_coupling_size_MHz": 0.05, "highest_NQR_line_MHz": 0.041}, "H2": {"Vzz_1e21_V_per_m2": 0.86, "asymmetry": 0.03, "Vzz_axis": "towards a neighbouring Ni", "isotope": "2H", "quadrupole_coupling_size_MHz": 0.06, "highest_NQR_line_MHz": 0.045}}}, "ground_state": {"method": "r²SCAN", "program": "our DFT code", "energy_above_hull_meV_per_atom": 35, "magnetic_order": "antiferromagnetic"}, "notes_on_the_results": {"notes": ["At Ra1, Ra2 and Ni, a coarser mesh of k-points may change the gradient by up to a quarter, or by 0.04 × 10²¹ V/m² where it is small.", "The remaining notes are on the crystal's structure and ground state.", "Only some starts reach its moments, and DFT often gives such a metal moments that the real one lacks, so this one's may not be real.", "The ground state's bands, in r²SCAN, touch or overlap only slightly, and that functional can close a real gap."]}, "run_times": {"this_property": ["Our DFT code, r²SCAN single point with electric field gradients, 2 runs (34 atoms, spin-polarised): 30 s (144 k-points) and 46 s (225 k-points) on 16 vCPUs (Intel Xeon)."]}}